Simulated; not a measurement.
{"formula": "SrMg2Au", "space_group": "Cmcm", "property": "Raman spectrum", "method": {"name": "harmonic modes at Γ, from force constants by perturbation theory in r²SCAN", "program": "The DFT code, with our own scripts for the modes and their symmetries", "known_error": "In our tests on 8 metals, half of 23 measured Raman lines were met within 2.1%, but three were 13 to 15% off."}, "notes": ["The lines' areas aren't calculated.", "The k-points can move a metal's low modes far: in our tests a denser mesh raised one by half in one metal, and made a large imaginary one real in another.", "The values leave out spin–orbit coupling."], "caution": "Some of these results are doubtful; see the notes after them.", "values": {"lines_allowed_by_symmetry": 12, "strongest_line_cm-1": null, "strongest_line_percent_of_area": null, "strongest_line_efficiency_1e-9_per_cm_per_sr": null, "total_efficiency_1e-9_per_cm_per_sr": null, "lines": [{"frequency_cm-1": 53, "symmetry": "Ag", "kinetic_energy_and_motion": "Au 83%"}, {"frequency_cm-1": 66, "symmetry": "B1g", "kinetic_energy_and_motion": "Au 89%"}, {"frequency_cm-1": 76, "symmetry": "B3g", "kinetic_energy_and_motion": "Au 99%"}, {"frequency_cm-1": 91, "symmetry": "B3g", "kinetic_energy_and_motion": "Sr 97%"}, {"frequency_cm-1": 91, "symmetry": "B1g", "kinetic_energy_and_motion": "Sr 90%"}, {"frequency_cm-1": 108, "symmetry": "Ag", "kinetic_energy_and_motion": "Sr 74%, Au 16%"}, {"frequency_cm-1": 161, "symmetry": "B3g", "kinetic_energy_and_motion": "Mg 97%"}, {"frequency_cm-1": 180, "symmetry": "Ag", "kinetic_energy_and_motion": "Mg 91%"}, {"frequency_cm-1": 213, "symmetry": "B3g", "kinetic_energy_and_motion": "Mg 99%"}, {"frequency_cm-1": 232, "symmetry": "B2g", "kinetic_energy_and_motion": "Mg 100%"}, {"frequency_cm-1": 237, "symmetry": "B1g", "kinetic_energy_and_motion": "Mg 99%"}, {"frequency_cm-1": 239, "symmetry": "Ag", "kinetic_energy_and_motion": "Mg 98%"}], "optical_modes_by_where_symmetry_allows_them": {"Raman": "4Ag + 3B1g + B2g + 4B3g", "infrared": "3B1u + 3B2u + 2B3u", "neither Raman nor infrared": "Au"}}, "structure": {"cell": {"a": 4.43, "b": 11.314, "c": 8.362}, "sites": [["Sr", "4c", 0, 0.0523, 0.25], ["Mg", "8f", 0, 0.3355, 0.0589], ["Au", "4c", 0, 0.7701, 0.25]], "relaxed_in": "r²SCAN", "starting_structure": "a calculated one from the Materials Cloud three-dimensional crystals database, as copied in the data set Massive Atomic Diversity"}, "ground_state": {"method": "r²SCAN", "program": "dft", "energy_above_hull_meV_per_atom": 0, "magnetic_order": "none"}, "notes_on_the_results": {"notes": ["In r²SCAN the crystal has no gap, so any laser would be in resonance.", "A separate calculation of its harmonic spectrum, by frozen waves, found no imaginary mode at its own wavevectors."]}, "run_times": {"this_property": ["r²SCAN DFPT Γ-point phonons with their ground state (8 atoms, 480 k-points): 7.0 min on 16 vCPUs (AMD EPYC)."]}}